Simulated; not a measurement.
{"formula": "Rb2TlAlO4", "space_group": "I-4", "property": "relaxed structure and formation energy", "method": {"name": "r²SCAN", "program": "dft", "known_error": "On oxides and halides in our tests, it missed measured formation enthalpies by 0.07 eV per atom and volumes by 1% on average. Its competing phases and elements may have used any of our builds. Put on one zero, their energies agreed within 0.13 meV per atom in nine of ten, but about one magnetic run in fifty ended in another state."}, "notes": ["A learned potential took the relaxation's first steps, and DFT finished it. No distortion of lower symmetry was looked for, except any that an order of spins or orbitals brings, so the crystal may be unstable against one.", "The values with spin–orbit coupling rest on a further run, with no atom moved. All the others leave it out.", "The hull is built from a list of measured and predicted phases of these elements, in the same method. Most of those were relaxed by a learned potential and then loosely by DFT, which in a few left the potential's cell as it was.", "Without spin–orbit coupling, which lowers free atoms of Tl, Pb, Bi and Po, the cohesive energy is too high.", "A label such as Rb1 counts that element's sites, in the structure's order.", "The formation energy is relative to bcc Rb, hcp Tl, fcc Al and O₂ molecules.", "Our list of phases has no other structure of this formula, so none was compared.", "The gap in r²SCAN is typically 20 to 30% too narrow, by our tests."], "structure": {"cell": {"a": 6.015, "c": 7.835}, "sites": [["Rb", "2a", 0, 0, 0], ["Rb", "2c", 0, 0.5, 0.25], ["Tl", "2b", 0, 0, 0.5], ["Al", "2d", 0, 0.5, 0.75], ["O", "8g", 0.1299, 0.2833, 0.633]], "relaxed_in": "r²SCAN", "before_relaxation": {"source": "a calculated one from the Alexandria database", "space_group": "I-4", "cell": {"a": 6.051, "c": 8.115}, "sites": [["Rb", "2a", 0, 0, 0], ["Rb", "2c", 0, 0.5, 0.25], ["Tl", "2b", 0, 0, 0.5], ["Al", "2d", 0, 0.5, 0.75], ["O", "8g", 0.1302, 0.2826, 0.635]]}}, "values": {"formation_energy_eV_per_atom": -1.893, "energy_above_hull_meV_per_atom": 60, "cohesive_energy_eV_per_atom": 4.21, "band_gap_eV": 2.32, "gap_is_direct": false, "least_direct_gap_eV": 2.51, "density_g_per_cm3": 5.46, "volume_Å3_per_atom": 17.72, "magnetic_order": "none", "formation_energy_with_spin_orbit_eV_per_atom": -1.887, "band_gap_with_spin_orbit_eV": 2.31, "least_direct_gap_with_spin_orbit_eV": 2.5, "dimensions_of_bonding": 3, "is_polar": false, "nearest_neighbours_Å": {"Al–O": 1.77, "Tl–O": 2.14, "Rb–O": 2.78}, "neighbours": {"Rb1": "8 O (4 at 2.78 and 4 at 3.43 Å)", "Rb2": "8 O (4 at 2.95 and 4 at 3.36 Å)", "Tl": "4 O at 2.14 Å [TlO₄ tetrahedron, angles 104 to 122°]", "Al": "4 O at 1.77 Å [AlO₄ tetrahedron, angles 105 to 118°]", "O": "1 Al at 1.77 Å, 1 Tl at 2.14 Å (Al–O–Tl 132°) and 4 Rb (2 at 2.78 to 2.95 and 2 at 3.36 to 3.43 Å)"}, "shortest_distances_of_other_pairs_Å": {"Rb–Rb": 3.59, "Rb–Tl": 3.59, "Rb–Al": 3.59, "Tl–Al": 3.59}, "lowest_mixture_of_other_formulas": [{"formula": "RbAlO2", "space_group": "Pbca", "share_of_atoms": 0.5, "formation_energy_eV_per_atom": -2.786, "structure_is_from": "OQMD"}, {"formula": "RbTlO2", "space_group": "R-3m", "share_of_atoms": 0.5, "formation_energy_eV_per_atom": -1.12, "structure_is_from": "the Materials Project"}], "energy_above_that_mixture_meV_per_atom": 60}, "notes_on_the_results": {"notes": ["Through its 4 O, Tl shares corners with 4 Al. Through its 4 O, Al shares corners with 4 Tl. That count leaves out Rb.", "No moments survive from a start with parallel spins.", "The band gap is indirect, from a point near k = (0.32, 0.64, 0) to Γ. The least direct gap lies at Γ. Here k is in the reciprocal axes of the conventional cell."]}, "run_times": {"relaxation_and_ground_state": ["The learned potential PET-MAD, first guess at the structure, which DFT may not use (8 atoms): 13 s on 4 vCPUs (AMD EPYC).", "r²SCAN single point, 3 runs (8 atoms): from 6 s (4×4×4 k-mesh) to 11 s (288 k-points) on 4 vCPUs (Intel Xeon), summing to 27 s.", "r²SCAN relaxation (8 atoms, 4×4×4 k-mesh, 5 steps): 19 s on 4 vCPUs (Intel Xeon).", "r²SCAN single point with band energies, 3 runs (8 atoms, 4×4×4 k-mesh): from 7 s (bands at 15 k-points) to 13 s (bands at 76 k-points) on 4 vCPUs (Intel Xeon), summing to 31 s.", "r²SCAN+SOC single point with band energies (8 atoms, 4×4×4 k-mesh, bands at 11 k-points): 25 s on 4 vCPUs (Intel Xeon).", "Together these used 7.7 vCPU-minutes."]}}